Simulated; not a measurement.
{"formula": "CaPd2Ge", "space_group": "Cmcm", "property": "plasma frequency and Fermi velocity", "method": {"name": "r²SCAN", "program": "The DFT code and BoltzTraP2 26.3.1", "known_error": "In our tests on 28 metals, its plasma frequencies missed the measured ones by 13% in the median and were mostly too high, most of all in the magnets Fe and FeSn, at 1.7 and 2.6 times the measured."}, "notes": ["BoltzTraP2 interpolated the bands from 630 irreducible k-points. The sums over the Fermi surface are at 300 K, without spin–orbit coupling. The plasma frequency is Drude's, unscreened. All electrons are taken to have one mean free path λ, which isn't calculated. Correlations that make electrons heavier are left out."], "caution": "The crystal's structure or ground state is in some doubt; see the notes after the results.", "structure": {"cell": {"a": 4.017, "b": 10.396, "c": 7.161}, "sites": [["Ca", "4c", 0, 0.0592, 0.25], ["Pd", "8f", 0, 0.3472, 0.0542], ["Ge", "4c", 0, 0.7769, 0.25]], "relaxed_in": "r²SCAN", "starting_structure": "a calculated one from the Alexandria database"}, "values": {"plasma_frequency_eV": 4.42, "rms_fermi_velocity_1e5_m_per_s": 6.09, "resistivity_times_mean_free_path_1e-16_ohm_m2": 16.6, "lowest_plasma_frequency_eV": 2.17, "highest_plasma_frequency_eV": 5.2, "resistivity_times_mean_free_path_along_best_axis_1e-16_ohm_m2": 12.1, "resistivity_times_mean_free_path_along_worst_axis_1e-16_ohm_m2": 57.7}, "ground_state": {"method": "r²SCAN", "program": "dft", "energy_above_hull_meV_per_atom": 70, "magnetic_order": "none"}, "notes_on_the_results": {"notes": ["The plasma frequency is 5.20 eV along a, 5.18 along c and 2.17 along b, with a root mean square of 4.42. On their own k-mesh, these sums have 0.38 states per eV and atom at the Fermi level.", "The resistivity times λ is 12.1 × 10⁻¹⁶ Ω m² along a, 12.4 along c and 57.7 along b, with a harmonic mean of 16.6.", "The remaining notes are on the crystal's structure and ground state.", "The crystal lies 70 meV per atom above another structure of this formula, one from Alexandria in space group Pnma."]}, "run_times": {"this_property": ["r²SCAN single point with band energies (8 atoms, 288 k-points, bands at 102 k-points): 21 s on 4 vCPUs (Intel Xeon).", "r²SCAN single point with band energies, 4 runs (8 atoms, 288 k-points): from 11 s (bands at 630 k-points) to 16 s (bands at 320 k-points) on 16 vCPUs (AMD EPYC), summing to 53 s.", "BoltzTraP2, band interpolation and Boltzmann transport, 3 runs (8 atoms, 4 bands): from 6 s (102 irreducible k-points) to 7 s (630 irreducible k-points) on 4 vCPUs (AMD EPYC), summing to 19 s.", "Together these used 17 vCPU-minutes."]}}